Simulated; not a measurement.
{"formula": "C", "space_group": "Fd-3m", "property": "the gap and the moments in a hybrid functional", "method": {"name": "a hybrid functional, starting from the crystal as relaxed in r²SCAN", "program": "dft", "settings": {"hybrid": "r2SCAN0"}, "run_in": "r²SCAN0", "as_run": ["The DFT code calculated the crystal as relaxed in r²SCAN, with no atom moved, in r²SCAN0, which has 25% exact exchange at every range, with the rest of exchange and correlation from r²SCAN."], "in_general": "Bands and any moments are made self-consistent in the hybrid from the ground state's magnetic order, with atoms held and without spin–orbit coupling. The less a crystal screens, the more exact exchange it needs. In our tests against 125 nonmagnetic solids' measured gaps, HSE06 was mostly nearer where PBE0 gave under 5 eV, which averaged 0.5 too wide. PBE0 was nearer above. Beyond 6.5 eV both fell short. The DFT code gives the levels and the moments, and our own scripts find the band edges among them."}, "notes": ["The DFT code calculated the crystal as relaxed in r²SCAN, with no atom moved, in r²SCAN0, which has 25% exact exchange at every range, with the rest of exchange and correlation from r²SCAN."], "structure": {"origin_choice": 2, "cell": {"a": 3.56}, "sites": [["C", "8a", 0.125, 0.125, 0.125]], "relaxed_in": "r²SCAN", "starting_structure": "a measured one from the Crystallography Open Database"}, "values": {"band_gap_by_r²SCAN0_in_eV": 6.15}, "notes_on_the_results": {"notes": ["Band gap (r²SCAN0): 6.15 eV, indirect, from Γ to a point near k = (0.72, 0, 0). The least direct gap is 7.85 eV, at Γ. r²SCAN's own gap is 4.36 eV, and its least direct gap is 5.90 eV. Here k is in the reciprocal axes of the conventional cell."]}, "run_times": {"this_calculation": ["r²SCAN0 single point with band energies (2 atoms, 432 k-points, bands at 2 k-points): 2 s on 16 vCPUs (Intel Xeon)."]}}